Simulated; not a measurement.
{"formula": "LaHfFe10", "space_group": "Pmmm", "property": "relaxed structure and formation energy", "method": {"name": "r²SCAN", "program": "dft", "known_error": "On magnetic metals in our tests, it missed measured formation enthalpies by 0.08 eV per atom and volumes by 2% on average. Its competing phases and elements may have used any of our builds. Put on one zero, their energies agreed within 0.13 meV per atom in nine of ten, but about one magnetic run in fifty ended in another state."}, "notes": ["A learned potential took the relaxation's first steps, and DFT finished it. No distortion of lower symmetry was looked for, except any that an order of spins or orbitals brings, so the crystal may be unstable against one.", "The values with spin–orbit coupling rest on a further run, with no atom moved and the spins started along c. All the others leave it out.", "The hull is built from a list of measured and predicted phases of these elements, in the same method. Most of those were relaxed by a learned potential and then loosely by DFT, which in a few left the potential's cell as it was.", "In our tests the cohesive energies of 22 transition metals missed by 0.4 eV per atom on average, and a compound carries its elements' errors in proportion.", "The states at the Fermi level are averaged over about 0.1 eV.", "A label such as Fe1 counts that element's sites, in the structure's order.", "Our list of phases has no other structure of this formula, so none was compared.", "r²SCAN puts the magnetic metals Cr, Fe and Co too low in energy beside many of their compounds, so one that has been made can seem unstable, most of all where that element is among its competing phases. In our tests, the formation energies of CoSb, Co₂P, Zr₂Co, HfCo₂, FeGe, FeSi and Cr₃Si lay about 0.1 to 0.2 eV per atom above measured ones, but those of Pt's alloys with Cr or Fe (CrPt₃, FePt, FePt₃ and Fe₃Pt) lay about as far below.", "r²SCAN can give a metal moments that are too large, or that the real one lacks, and can choose the wrong order."], "values": {"formation_energy_eV_per_atom": 0.068, "energy_above_hull_meV_per_atom": 135, "cohesive_energy_eV_per_atom": 4.68, "band_gap_eV": 0.0, "states_at_fermi_level_per_eV_per_atom": 0.65, "unenhanced_sommerfeld_coefficient_mJ_per_K2_per_mol_of_atoms": 1.53, "density_g_per_cm3": 8.27, "volume_Å3_per_atom": 14.66, "magnetic_order": "ferrimagnetic", "kind_of_order_is_decided_in_this_method": true, "net_moment_μB_per_formula_unit": 23.63, "formation_energy_with_spin_orbit_eV_per_atom": 0.067, "band_gap_with_spin_orbit_eV": 0.0, "states_at_fermi_level_with_spin_orbit_per_eV_per_atom": 0.67, "dimensions_of_bonding": 3, "is_polar": false, "nearest_neighbours_Å": {"Fe–Fe": 2.43, "Hf–Fe": 2.83, "La–Fe": 2.95}, "neighbours": {"La": "18 Fe at 2.95 to 3.33 Å and 2 La at 4.00 Å", "Hf": "18 Fe at 2.83 to 3.20 Å", "Fe1": "8 Fe at 2.44 Å and 4 Hf at 3.20 Å [icosahedron]", "Fe2": "8 Fe (4 at 2.54 and 4 at 2.63 Å) and 4 La at 3.20 Å [distorted icosahedron]", "Fe3": "9 Fe (6 at 2.44 to 2.47 and 3 at 2.78 to 2.88 Å), 2 Hf at 2.86 Å and 1 La at 3.01 Å", "Fe4": "9 Fe (6 at 2.46 to 2.54 and 3 at 2.88 to 3.13 Å), 1 Hf at 2.83 Å and 2 La at 2.95 Å", "Fe5": "8 Fe at 2.43 to 2.63 Å, 2 Hf at 3.13 Å and 2 La at 3.33 Å [icosahedron]"}, "lowest_mixture_of_other_formulas": [{"formula": "HfFe5", "space_group": "F-43m", "share_of_atoms": 0.5, "formation_energy_eV_per_atom": -0.133, "structure_is_by_analogy": true}, {"formula": "Fe", "share_of_atoms": 0.417}, {"formula": "La", "share_of_atoms": 0.083}], "energy_above_that_mixture_meV_per_atom": 135}, "structure": {"cell": {"a": 4.004, "b": 4.992, "c": 8.802}, "sites": [["La", "1a", 0, 0, 0], ["Hf", "1g", 0, 0.5, 0.5], ["Fe", "1d", 0.5, 0, 0.5], ["Fe", "1f", 0.5, 0.5, 0], ["Fe", "2q", 0, 0, 0.3418], ["Fe", "2r", 0, 0.5, 0.1779], ["Fe", "4v", 0.5, 0.2562, 0.2645]], "relaxed_in": "r²SCAN", "before_relaxation": {"source": "a guess, made by putting other elements into a structure that a learned potential had relaxed, and scaling its cell", "space_group": "Pmmm", "cell": {"a": 4.041, "b": 4.924, "c": 8.568}, "sites": [["La", "1a", 0, 0, 0], ["Hf", "1g", 0, 0.5, 0.5], ["Fe", "1d", 0.5, 0, 0.5], ["Fe", "1f", 0.5, 0.5, 0], ["Fe", "2q", 0, 0, 0.344], ["Fe", "2r", 0, 0.5, 0.1819], ["Fe", "4v", 0.5, 0.2571, 0.2627]]}}, "notes_on_the_results": {"notes": ["The formation energy is relative to double hcp La, hcp Hf and ferromagnetic bcc Fe."]}, "run_times": {"relaxation_and_ground_state": ["The learned potential PET-OMat, first guess at the structure, which DFT may not use (12 atoms): 9 s on 4 vCPUs (AMD EPYC).", "r²SCAN single point (12 atoms, 60 k-points, spin-polarised): 48 s on 4 vCPUs (Intel Xeon).", "r²SCAN single point (12 atoms, 252 k-points, spin-polarised, light settings): 28 s on 16 vCPUs (AMD EPYC).", "r²SCAN relaxation, 4 runs (spin-polarised): from 23 s (12 atoms, 252 k-points, 6 steps) to 84 s (24 atoms, 120 k-points, 7 steps) on 16 vCPUs (AMD EPYC), summing to 2.9 min.", "r²SCAN single point (12 atoms, 252 k-points, light settings): 18 s on 4 vCPUs (AMD EPYC).", "r²SCAN single point, 38 runs (spin-polarised): from 9 s (12 atoms, 252 k-points, light settings) to 1.9 min (24 atoms, 144 k-points, light settings) on 16 vCPUs, summing to 20 min.", "r²SCAN single point with band energies (12 atoms, 504 k-points, bands at 236 k-points, spin-polarised): 40 s on 16 vCPUs (Intel Xeon).", "r²SCAN single point with density of states (12 atoms, 108 k-points, 864-point k-mesh for the density of states, spin-polarised): 59 s on 16 vCPUs (Intel Xeon).", "r²SCAN+SOC single point with density of states (12 atoms, 108 k-points, 864-point k-mesh for the density of states): 54 s on 16 vCPUs (AMD EPYC).", "Together these used 6.9 vCPU-hours."]}}